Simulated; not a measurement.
{"material": "AlN with Sc on 8.33% of the cation sites, as a (0001) film at -3% biaxial strain", "series": ["AlN with 4 Sc on cation sites, in a cell of 48 formula units, as a film: the strain changes", "AlN with 4 X on cation sites, in a cell of 48 formula units, as a film at -3% strain: the element X changes", "AlN with n Sc on cation sites, in a cell of 48 formula units, as a film at -3% strain: the number n changes"], "method": "Plane-wave PAW DFT in our DFT code, with static nuclei, in a neutral periodic cell of 48 formula units, Al44Sc4N48. Structures were searched with the learned potential PET-MAD, which also proposed the steps, and relaxed on r²SCAN+rVV10's forces at the k-point (¼, ¼, ¼). Values in r²SCAN, PBEsol and LDA are each relaxed again in that functional, on its own lattice, and HSE06's are single points on the r²SCAN+rVV10 structures. Energies, gaps and charges are taken on four k-points that include Γ, after a search for lower electronic states, which also tries spin in the main method, and in the others if the gap is narrow. A gap is between the last filled and the first empty level there, a defect's included. The smooth cutoff is centred at 570 eV, or 510 eV in HSE06. The film is a bulk cell with no surfaces, whose plane is held at this strain from the same composition's stress-free wurtzite phase (positive is tensile). Its height is free. The cations are in one fixed quasi-random arrangement. Coordinations are Hoppe's effective ones, with their weighted bond lengths. The layered structure is the wurtzite's own cell, relaxed with each column's mean buckling held at zero, so it needn't be a minimum. Two cells' levels are lined up by the mean electrostatic potential at their N atoms. There is no vibrational, surface or interface energy.", "known_errors": ["The checks against measurements give mean differences, for r²SCAN+rVV10 unless another method is named. Our marks were set beforehand. A value's is in brackets, and changes between compositions or stresses have to be within 50% of their size, with 80% going the right way.", "The lattice constant a, against AlScN and GaScN films: 0.8% off on 13 values (mark 1%); the changes are 31% off; 9 of 9 go the right way. This met our marks.", "The ratio c/a, against AlScN, AlBN, GaScN and ZnMgO films: 0.9% off on 20 values (mark 1.5%); the changes are 33% off; 12 of 12 go the right way. This met our marks.", "The HSE06 gap, against AlScN, AlBN, AlYN and ZnMgO films: 12% off on 13 values (mark 10%); the changes are 39% off; 7 of 8 go the right way. This missed our marks.", "The dopant's share past which rock salt is lower than wurtzite, against where it first appears in films: 33% off on 4 values (mark 25%). This missed our marks. It's 49% against 35 to 40% in AlScN, 37% against 58% in ZnMgO, and 19% against 30% in AlCrN.", "Other dopants weren't checked, nor the effects of vacancies or strain.", "VASP's r²SCAN+rVV10 differs by 1% on 7 energies (of 339 meV per formula unit on average).", "In undoped crystals, on 33 energies (of 350 meV per formula unit on average), the differences from the RPA are 3% for r²SCAN+rVV10, 5% for r²SCAN, 9% for PBEsol, 6% for LDA and 4% for HSE06.", "A doped cell's stress-free phases are searched twice, the second time harder. So a lower form may remain.", "Another quasi-random arrangement of the dopants changed 36 energies between phases by 5% on average, and 27 meV per formula unit at most."], "energy_over_the_wurtzite_phase_meV_per_formula_unit": {"layered hexagonal (held flat)": {"r²SCAN+rVV10": 645.1, "r²SCAN": 645.2, "PBEsol": 599.7, "LDA": 616.5, "HSE06": 637.7, "methods_agree_on_the_sign": "yes"}}, "lowest_of_these": {"r²SCAN+rVV10": "wurtzite", "r²SCAN": "wurtzite", "PBEsol": "wurtzite", "LDA": "wurtzite", "HSE06": "wurtzite"}, "changes": {"from": "AlN with Sc on 8.33% of the cation sites, as a (0001) film at 0% biaxial strain", "the layered hexagonal (held flat) phase's energy over the wurtzite phase's, in meV per formula unit": {"r²SCAN+rVV10": 266.0, "r²SCAN": 259.9, "PBEsol": 260.9, "LDA": 273.3, "HSE06": 261.9, "methods_agree_on_the_sign": "yes"}, "the wurtzite phase's gap, in eV": {"r²SCAN+rVV10": 0.24, "r²SCAN": 0.24, "PBEsol": 0.31, "LDA": 0.22, "HSE06": 0.32, "methods_agree_on_the_sign": "yes"}, "the wurtzite phase's last filled and first empty levels, in eV": {"HSE06": [-0.29, 0.04]}}, "phases": {"wurtzite": {"search": "PET-MAD relaxed 17 starts, of which 17 kept this phase, and r²SCAN+rVV10 refined 1.", "r²SCAN+rVV10": {"a_A": 3.047, "c_A": 5.087, "c_over_a": 1.669, "mean_u": 0.3746, "least_and_most_buckling_of_a_column_A": [0.55, 0.68], "volume_per_cation_site_A3": 20.46, "by_element": {"Al": {"coordination": 4.0, "bond_A": 1.867, "bader_charge_e": 2.5}, "Sc": {"coordination": 4.0, "bond_A": 2.025, "bader_charge_e": 1.86}, "N": {"coordination": 3.9, "bond_A": 1.875, "bader_charge_e": -2.45}}, "mean_stress_in_the_plane_GPa": -14.8}, "r²SCAN": {"a_A": 3.051, "c_A": 5.093}, "PBEsol": {"a_A": 3.056, "c_A": 5.099}, "LDA": {"a_A": 3.032, "c_A": 5.059}, "gap_eV": {"r²SCAN+rVV10": 4.91, "r²SCAN": 4.93, "PBEsol": 4.32, "LDA": 4.33, "HSE06": 5.8}}, "layered hexagonal (held flat)": {"r²SCAN+rVV10": {"a_A": 3.047, "c_A": 4.599, "c_over_a": 1.509, "mean_u": 0.5, "least_and_most_buckling_of_a_column_A": [0.0, 0.0], "volume_per_cation_site_A3": 18.49, "by_element": {"Al": {"coordination": 3.1, "bond_A": 1.753, "bader_charge_e": 2.52}, "Sc": {"coordination": 3.9, "bond_A": 1.96, "bader_charge_e": 1.83}, "N": {"coordination": 3.1, "bond_A": 1.761, "bader_charge_e": -2.47}}, "mean_stress_in_the_plane_GPa": -58.6}, "r²SCAN": {"a_A": 3.051, "c_A": 4.629}, "PBEsol": {"a_A": 3.056, "c_A": 4.584}, "LDA": {"a_A": 3.032, "c_A": 4.522}, "gap_eV": {"r²SCAN+rVV10": 3.18, "r²SCAN": 3.23, "PBEsol": 2.65, "LDA": 2.59, "HSE06": 3.98}, "last_filled_and_first_empty_levels'_shifts_from_the_wurtzite_phase_eV": {"HSE06": [1.7, -0.12]}}}, "r²SCAN+rVV10_structure_of_the_wurtzite_phase": {"cell_A": [[9.142, 0.0, 0.0], [0.0, 10.557, 0.0], [0.0, 0.0, 10.175]], "fractional_positions": {"Al": "0.9991 0.0013 0.0001; 0.1655 0.2502 0.9996; 0.0010 0.1670 0.2500; 0.1623 0.4160 0.2476; 0.9964 0.9996 0.4997; 0.1625 0.2510 0.4995; 0.9999 0.1668 0.7494; 0.1634 0.4169 0.7533; 0.9987 0.5005 0.9997; 0.1649 0.7498 0.0005; 0.0017 0.6669 0.2497; 0.1633 0.9163 0.2464; 0.9959 0.4991 0.5005; 0.1621 0.7519 0.4993; 0.0008 0.6659 0.7497; 0.1633 0.9161 0.7544; 0.3326 0.0001 0.0002; 0.5004 0.2477 0.0043; 0.3309 0.1691 0.2473; 0.5028 0.4121 0.2472; 0.5042 0.2472 0.4955; 0.3316 0.1640 0.7529; 0.3313 0.5014 0.0057; 0.4983 0.7511 0.9966; 0.3305 0.6720 0.2479; 0.5002 0.9190 0.2459; 0.5029 0.7524 0.5042; 0.3298 0.6703 0.7527; 0.5011 0.9168 0.7541; 0.6679 0.0004 0.9995; 0.8335 0.2496 0.9995; 0.6686 0.1650 0.2497; 0.8356 0.4130 0.2502; 0.6714 0.9982 0.4993; 0.8335 0.2490 0.4993; 0.6679 0.1623 0.7485; 0.8368 0.4156 0.7504; 0.6690 0.4989 0.0014; 0.8359 0.7518 0.9969; 0.8364 0.9194 0.2492; 0.6732 0.4984 0.5022; 0.8354 0.7505 0.5042; 0.6695 0.6687 0.7498; 0.8350 0.9173 0.7504", "Sc": "0.3333 0.0002 0.4988; 0.5006 0.4134 0.7535; 0.3321 0.5014 0.4923; 0.6666 0.6685 0.2507", "N": "0.0003 0.0032 0.1854; 0.1651 0.2509 0.1846; 0.9989 0.1648 0.4374; 0.1508 0.4117 0.4307; 0.0003 0.0010 0.6869; 0.1671 0.2504 0.6878; 0.9998 0.1670 0.9357; 0.1659 0.4171 0.9402; 0.9980 0.5011 0.1856; 0.1646 0.7500 0.1853; 0.9983 0.6646 0.4376; 0.1525 0.9131 0.4305; 0.0002 0.4995 0.6873; 0.1646 0.7522 0.6867; 0.0005 0.6659 0.9354; 0.1648 0.9164 0.9404; 0.3311 0.0018 0.1892; 0.5008 0.2455 0.1886; 0.3314 0.1803 0.4309; 0.5160 0.4113 0.4336; 0.3313 0.9970 0.7017; 0.4993 0.2346 0.6801; 0.3331 0.1678 0.9393; 0.4985 0.4162 0.9549; 0.3329 0.5011 0.1956; 0.4884 0.7568 0.1789; 0.3337 0.6838 0.4324; 0.5143 0.9123 0.4304; 0.3221 0.5062 0.6933; 0.4991 0.7506 0.6913; 0.3315 0.6669 0.9386; 0.5010 0.9182 0.9390; 0.6687 0.9999 0.1853; 0.8348 0.2479 0.1865; 0.6700 0.1631 0.4359; 0.8343 0.4143 0.4365; 0.6679 0.9966 0.6866; 0.8328 0.2493 0.6867; 0.6664 0.1670 0.9359; 0.8340 0.4156 0.9363; 0.6699 0.4890 0.1841; 0.8458 0.7571 0.1811; 0.6682 0.6658 0.4531; 0.8343 0.9146 0.4365; 0.6788 0.5044 0.6862; 0.8365 0.7520 0.6901; 0.6673 0.6666 0.9389; 0.8338 0.9183 0.9358"}}, "run_times": ["one phase's search with PET-MAD, and its r²SCAN+rVV10 relaxations in our DFT code (96 atoms): 147 s on 4 vCPUs (AMD EPYC).", "one phase's search with PET-MAD, and its r²SCAN+rVV10 relaxations in our DFT code (96 atoms): 113 s on 8 vCPUs (AMD EPYC).", "one phase's r²SCAN+rVV10 relaxations in our DFT code as a clamped film, with starts and steps from PET-MAD (96 atoms): 124 s on 4 vCPUs (AMD EPYC).", "one route's r²SCAN+rVV10 relaxations and elastic bands in our DFT code, with starts and steps from PET-MAD (96 atoms): 612 s on 8 vCPUs (AMD EPYC).", "r²SCAN+rVV10 single points in our DFT code, with a search for lower electronic states and Bader charges (96 atoms): 170 s on 16 vCPUs (AMD EPYC).", "the phases, bands and saddle relaxed again in r²SCAN, in our DFT code, with steps from PET-MAD (96 atoms): 380 s on 8 vCPUs (AMD EPYC).", "r²SCAN single points in our DFT code, with a search for lower electronic states (96 atoms): 82 s on 16 vCPUs (AMD EPYC).", "the phases, bands and saddle relaxed again in PBEsol, in our DFT code, with steps from PET-MAD (96 atoms): 290 s on 8 vCPUs (AMD EPYC).", "PBEsol single points in our DFT code, with a search for lower electronic states (96 atoms): 29 s on 16 vCPUs (AMD EPYC).", "the phases, bands and saddle relaxed again in LDA, in our DFT code, with steps from PET-MAD (96 atoms): 306 s on 8 vCPUs (AMD EPYC).", "LDA single points in our DFT code, with a search for lower electronic states (96 atoms): 22 s on 16 vCPUs (AMD EPYC).", "HSE06 single points in our DFT code, with a search for lower electronic states (96 atoms): 24 s on one H200."]}